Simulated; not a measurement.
{"material": "amorphous Si₈₄Ba₆Al₅B₅ oxynitride with 22% N", "nominal_atomic_percent": {"Al": 1.85, "B": 1.85, "Ba": 2.22, "N": 13.86, "O": 49.14, "Si": 31.08}, "how_its_cells_were_made": "The learned potential PET-MAD-S 1.6 cooled 6 melts of about 99 atoms (starting temperature 4300 to 4500 K) at 120 K/ps, with its pressure corrected to DFT's, to 45% of their starting temperature, and then to 300 K in a few ps. VASP, in r²SCAN+rVV10 without spin, then relaxed each glass's atoms and volume at 0 K. Springs kept the hot anions from pairing. So fast a quench leaves more disorder than a real glass has, and the composition may really crystallise or unmix.", "cell": "Number 2 of 6. One cell's values scatter about the glass's.", "atoms_in_the_cell": {"Al": 2, "B": 2, "Ba": 2, "N": 14, "O": 49, "Si": 31}, "structure": {"method": "A learned potential's quench, last relaxed in r²SCAN+rVV10 by our DFT code.", "cubic_cell_side_angstrom": 11.251, "positions_angstrom": {"Al": [[7.18, 11.03, 0.0], [7.7, 2.41, 9.08]], "B": [[6.73, 0.86, 4.1], [1.51, 9.13, 3.77]], "Ba": [[10.85, 7.03, 4.94], [10.12, 9.17, 1.07]], "N": [[3.21, 0.65, 5.6], [4.53, 9.31, 6.32], [7.2, 6.06, 9.75], [1.31, 8.59, 9.69], [4.54, 2.73, 7.09], [9.11, 7.08, 2.72], [2.31, 8.21, 4.6], [3.22, 6.37, 10.01], [2.3, 2.01, 7.73], [8.97, 3.81, 9.16], [2.77, 7.5, 7.41], [7.18, 9.74, 7.09], [5.43, 0.29, 0.54], [5.31, 7.99, 8.81]], "O": [[7.67, 8.01, 11.02], [1.99, 5.68, 3.87], [5.3, 7.5, 0.28], [4.59, 2.81, 1.27], [4.73, 9.36, 2.16], [7.84, 6.33, 4.76], [9.59, 10.03, 5.9], [1.08, 6.74, 0.44], [9.42, 10.1, 8.51], [0.27, 3.86, 4.23], [8.61, 1.93, 2.02], [2.02, 10.38, 3.54], [0.15, 4.62, 10.32], [6.98, 2.22, 3.96], [7.52, 0.18, 4.99], [2.3, 10.11, 7.49], [3.19, 1.38, 3.1], [9.56, 2.16, 4.46], [2.8, 1.46, 0.52], [6.62, 3.76, 8.36], [7.2, 10.11, 1.56], [8.17, 5.66, 7.24], [0.19, 8.79, 7.22], [10.1, 2.62, 0.05], [8.08, 5.38, 0.92], [8.65, 4.29, 3.22], [7.79, 8.89, 4.41], [5.77, 0.22, 3.38], [7.04, 10.27, 9.72], [6.26, 7.34, 6.47], [7.88, 0.99, 8.13], [0.84, 1.29, 4.33], [4.14, 6.74, 5.08], [0.08, 0.22, 7.38], [3.76, 6.98, 2.38], [4.5, 2.1, 9.84], [10.6, 5.13, 1.62], [9.89, 6.67, 10.83], [4.4, 0.24, 8.01], [11.23, 2.27, 9.06], [9.01, 0.11, 0.19], [6.11, 4.7, 5.97], [0.01, 2.61, 6.47], [7.53, 1.93, 10.77], [0.37, 8.71, 3.21], [4.58, 5.42, 7.92], [2.7, 3.38, 5.07], [2.18, 3.59, 2.37], [6.33, 7.34, 2.78]], "Si": [[3.9, 1.75, 8.4], [8.28, 6.48, 11.0], [1.66, 8.72, 8.07], [8.43, 2.7, 3.42], [1.83, 4.08, 3.86], [3.63, 10.7, 6.81], [5.85, 8.68, 7.28], [4.45, 1.57, 0.15], [7.05, 6.01, 6.09], [6.25, 7.53, 10.19], [7.73, 7.48, 3.58], [3.92, 6.79, 8.58], [5.35, 4.16, 7.3], [3.12, 2.38, 1.84], [9.09, 5.48, 2.21], [7.84, 4.95, 8.67], [2.31, 0.56, 4.15], [3.09, 6.87, 3.83], [11.07, 2.42, 4.88], [7.97, 10.0, 5.57], [11.1, 5.73, 0.21], [1.98, 7.29, 10.43], [7.86, 10.65, 8.41], [10.43, 3.38, 9.9], [3.45, 8.01, 5.91], [10.47, 10.12, 7.28], [5.09, 7.81, 1.85], [0.61, 1.72, 7.7], [3.14, 2.29, 6.2], [5.72, 10.65, 1.97], [8.87, 1.69, 0.46]]}}, "density": {"method": "The volume that VASP's r²SCAN+rVV10 gave after the learned potential's quench.", "known_error": "It was 4% from the measured density (root mean square) in 45 oxide glasses and dense films.", "g_per_cm3": 2.57}, "thermal_conductivity": {"method": "Calculated by the harmonic theory of Allen and Feldman, in r²SCAN+rVV10 without spin, by our plane-wave PAW DFT code. That relaxed the cell's atoms again at its volume, to 0.003 eV/Å, and found its force constants by perturbation theory, at 500 eV and Γ. They were interpolated to 4×4×4 wavevectors, with the long-ranged forces of the Born charges. A mode's diffusivity sums its couplings to the others by the heat flux, and we gave that sum's delta function a Gaussian's standard deviation of 1.6 meV, which is four spacings of the lower half of the modes. The modes have Bose–Einstein statistics, and the structure is frozen at every temperature. Anharmonicity, the long free paths of sound waves, any electrons' heat and a film's interfaces are left out.", "known_error": "It usually reads low, and it failed its check on films. For about 55 bulk oxide glasses at room temperature, it gave a median 0.8 of the measured value, and 0.65 to 1.1 for eight in ten. About a quarter of those were measured as diffusivities, which we multiplied by our own heat capacities. For 19 oxide and nitride films the median was 0.8 too, but that range was 0.5 to 1.6, and it predicted the changes between one laboratory's films no better than assuming none. In–Zn and In–Ga–Zn oxides read 0.45 to 0.75, and no oxide of Hf or Zr could be checked. Other temperatures are nearly unchecked, and the cold values can be much lower still, as Si₃N₄'s was at 100 K.", "at_300_k_w_per_m_k": 0.827, "along_x_y_and_z_at_300_k_w_per_m_k": [0.694, 0.863, 0.924], "by_temperature_w_per_m_k": {"100 K": 0.387, "150 K": 0.553, "200 K": 0.672, "250 K": 0.76, "300 K": 0.827, "400 K": 0.919, "500 K": 0.977, "600 K": 1.01}}, "dielectric_response": {"method": "Perturbation theory in r²SCAN+rVV10 by our DFT code, on a shifted 2×2×2 mesh, with the ions' part from the harmonic modes at Γ. One soft mode can dominate that part in a cell.", "known_error": "These weren't themselves checked against measurements. In 356 oxide cells both constants were a median 2% above those of a method in VASP, whose static constant erred by about 25% against measured oxides. That one was 1.6 to 1.8 times too high for five of nine films with much La or Zr, and only 0.4 to 0.6 of the four highest measured constants, those of Nb₂O₅, SrTa₂O₆, LaLuO₃ and a bismuth borate.", "electronic_dielectric_constant": 2.52, "static_dielectric_constant": 5.49, "mean_born_charges_e": {"Al": 2.61, "B": 2.23, "Ba": 2.59, "N": -1.99, "O": -1.7, "Si": 3.1}}, "run_times": ["r²SCAN+rVV10 relaxation, perturbation theory with a field and Allen–Feldman sums in our DFT code (100 atoms): 437 s on 16 vCPUs (AMD EPYC)."]}